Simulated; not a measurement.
{"formula": "Sr2PtCu", "space_group": "P2_1/m", "property": "relaxed structure and formation energy", "method": {"name": "r²SCAN", "program": "our DFT code", "known_error": "On alloys and other crystals with few anions or none in our tests, it missed measured formation enthalpies by 0.05 eV per atom and volumes by 1.5% on average. Its competing phases and elements may have used one too. Put on one zero, their energies agreed within 0.13 meV per atom in nine of ten, but about one magnetic run in fifty ended in another state."}, "notes": ["A learned potential took the relaxation's first steps, and DFT finished it. No distortion of lower symmetry was looked for, except any that an order of spins or orbitals brings, so the crystal may be unstable against one.", "The values with spin–orbit coupling rest on a further run, with no atom moved. All the others leave it out. In our tests on six compounds, our DFT code and VASP differed by 0.01 eV per atom on average in the coupling's effect on the formation energy.", "The hull is built from a list of measured and predicted phases of these elements, in the same method. Most of those were relaxed by a learned potential and then loosely by DFT, which in a few left the potential's cell as it was.", "In our tests the cohesive energies of 22 transition metals missed by 0.4 eV per atom on average, and a compound carries its elements' errors in proportion.", "The states at the Fermi level are averaged over about 0.1 eV.", "A label such as Sr1 counts that element's sites, in the structure's order.", "The formation energy is relative to fcc Sr (ferromagnetic in r²SCAN, unlike the real metal; the moments lower it by about 8 meV per atom), fcc Pt and fcc Cu."], "values": {"formation_energy_eV_per_atom": -0.537, "energy_above_hull_meV_per_atom": 2, "cohesive_energy_eV_per_atom": 3.83, "band_gap_eV": 0.0, "states_at_fermi_level_per_eV_per_atom": 0.36, "unenhanced_sommerfeld_coefficient_mJ_per_K2_per_mol_of_atoms": 0.85, "density_g_per_cm3": 6.65, "volume_Å3_per_atom": 27.09, "magnetic_order": "none", "formation_energy_with_spin_orbit_eV_per_atom": -0.511, "band_gap_with_spin_orbit_eV": 0.0, "states_at_fermi_level_with_spin_orbit_per_eV_per_atom": 0.36, "dimensions_of_bonding": 3, "is_polar": false, "nearest_neighbours_Å": {"Pt–Cu": 2.58, "Sr–Cu": 3.09}, "neighbours": {"Sr1": "4 Cu (1 at 3.09, 2 at 3.25 and 1 at 3.42 Å), 3 Pt (1 at 3.15 and 2 at 3.19 Å) and 6 Sr (2 at 3.82, 2 at 3.96 and 2 at 4.06 Å)", "Sr2": "3 Cu (1 at 3.12 and 2 at 3.26 Å), 4 Pt (1 at 3.18, 2 at 3.20 and 1 at 3.38 Å) and 6 Sr (2 at 3.89, 2 at 3.90 and 2 at 3.96 Å)", "Pt": "2 Cu at 2.58 Å (117° apart) and 7 Sr at 3.15 to 3.38 Å", "Cu": "2 Pt at 2.58 Å (117° apart) and 7 Sr at 3.09 to 3.42 Å"}, "lowest_mixture_of_other_formulas": [{"formula": "Sr2Pt", "space_group": "Fm-3m", "share_of_atoms": 0.635, "formation_energy_eV_per_atom": -0.714, "structure_is_from": "Alexandria"}, {"formula": "SrCu13", "space_group": "Fm-3c", "share_of_atoms": 0.269, "formation_energy_eV_per_atom": -0.031, "structure_is_by_analogy": true}, {"formula": "Sr3Pt2", "space_group": "R-3", "share_of_atoms": 0.096, "formation_energy_eV_per_atom": -0.808, "structure_is_from": "the Materials Project"}], "energy_above_that_mixture_meV_per_atom": 2}, "structure": {"cell": {"a": 6.067, "b": 4.401, "c": 8.629, "beta": 109.81}, "sites": [["Sr", "2e", 0.2009, 0.25, 0.4252], ["Sr", "2e", 0.7188, 0.25, 0.934], ["Pt", "2e", 0.1619, 0.25, 0.7799], ["Cu", "2e", 0.6603, 0.25, 0.2795]], "relaxed_in": "r²SCAN", "before_relaxation": {"source": "a calculated one from the Open Quantum Materials Database", "space_group": "P2_1/m", "cell": {"a": 6.062, "b": 4.442, "c": 8.607, "beta": 110.18}, "sites": [["Sr", "2e", 0.2003, 0.25, 0.4256], ["Sr", "2e", 0.7192, 0.25, 0.9338], ["Pt", "2e", 0.1593, 0.25, 0.7806], ["Cu", "2e", 0.6569, 0.25, 0.2793]]}}, "notes_on_the_results": {"notes": ["Learned potentials relaxed some other structures of this formula and put them higher, and DFT didn't calculate them. The nearest is in space group Fm-3m, and is estimated to lie about 150 meV per atom higher.", "The relaxed crystal is itself among the listed phases, one from OQMD.", "No lower state came from starting with parallel spins."]}, "run_times": {"relaxation_and_ground_state": ["The learned potential PET-MAD, first guess at the structure, which DFT may not use (8 atoms): 11 s on 4 vCPUs (Intel Xeon).", "Our DFT code, r²SCAN single point, 5 runs (8 atoms): from 6 s (150 k-points, light settings) to 30 s (420 k-points) on 4 vCPUs, summing to 92 s.", "Our DFT code, r²SCAN relaxation (8 atoms, 200 k-points, 5 steps): 8 s on 16 vCPUs (AMD EPYC).", "Our DFT code, r²SCAN single point with band energies (8 atoms, 240 k-points, bands at 306 k-points): 41 s on 4 vCPUs (Intel Xeon 6975P-C).", "Our DFT code, r²SCAN single point with density of states (8 atoms, 96 k-points, 768-point k-mesh for the density of states): 11 s on 16 vCPUs (Intel Xeon).", "Our DFT code, r²SCAN+SOC single point with density of states (8 atoms, 96 k-points, 768-point k-mesh for the density of states): 34 s on 16 vCPUs (Intel Xeon).", "Together these used 24 vCPU-minutes."]}}